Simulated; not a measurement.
{"formula": "SiC", "crystal": "4H-SiC", "space_group": "P6_3mc", "property": "how much a point defect lowers the lattice thermal conductivity", "of": {"defect": "Ta on C's site", "site": "2a (0, 0, 0.1874)", "charge": 3, "unpaired_electrons": 0, "guest's_distance_from_that_site_in_r²SCAN_Å": 1.37, "masses_amu": {"Ta": 180.9, "C": 12.0}, "1e20_per_cm3_as_percent_of_the_atoms": 0.1}, "series": ["Defects on C's site in 4H-SiC, at a charge of +3, as scatterers of heat", "Ta on C's site in 4H-SiC, at each charge, as a scatterer of heat", "Ta on C's site in different crystals, at a charge of +3, as a scatterer of heat"], "method": {"programs": "VASP 6.6.1 for the forces, phono3py 4.13 for three-phonon scattering and the Boltzmann equation, FourPhonon 1.3 for four-phonon scattering, and our own scripts for the sum over the three lowest branches, isotope scattering (by Tamura's formula), relaxations, force constants and T-matrix", "steps": ["The defect's spin and starting structure were taken from a separate search of ours in VASP, among several structures. By that search's energies in r²SCAN, set against HSE06's band edges, this is its stable charge for Fermi levels from 0 to 0.51 eV above the valence-band top, in a gap of 3.14 eV.", "It was relaxed in r²SCAN in supercells of 72 and 256 sites, and from r²SCAN's structure in HSE06 and in PBEsol in 72, each at that method's own lattice constants, in a uniform background charge. Since one k-point can distort a defect in the small supercell, r²SCAN relaxed it there with 3 symmetric ones, and the force that one alone then leaves was taken out of the other two methods' relaxations. Its distances and stretching constants are given for the large supercell in r²SCAN, and for the small one in the other two.", "In each of those, force constants were calculated for the guest and its first neighbours, and for any far-moved or spin-bearing atoms and their neighbours, by moves of ±0.02 Å, with symmetry used for equivalent atoms. In r²SCAN's small supercell that was done for the nearest 21 atoms, out to about the second neighbours, and every method takes the outer ones' part from there. HSE06 and PBEsol take the change from the small supercell to the large one from r²SCAN. Further out, to about 8 Å, the change in the force constants comes from the defect's strain and the pure crystal's third-order constants.", "Each phonon's rate of scattering is the T-matrix's, which holds to all orders for one defect in an endless crystal (after Mingo and others, 2010). It's averaged over the defect's orientations, multiplied by the concentration, and added to the phonon's other rates. A rate that is given for a frequency is a weighted mean over the phonons within about 12% of it, each scaled to it as the fourth power (or within about 20% and as the square, for the pure crystal's). So near a sharp resonance it can be far from the rate at that very frequency. Mass and bonds interfere, so their separate parts don't add up to the whole. A resonance here is a frequency at which one scattering channel's phase shift rises through an odd multiple of π/2, where that channel scatters as strongly as it can. It may be sharp or very broad, and is counted only if the shift goes on by at least 0.1π before it falls back. The shifts are found with the crystal's spectrum smoothed over about 0.2% of its highest frequency, so a resonance that needs a sharper feature of that spectrum, such as a flat band's edge, isn't counted. In 200 tests on coarser grids of frequencies and wavevectors, 96% gave the same result within 3%. In the others the lowest resonance moved by up to 60%, or was found on only one grid.", "The pure crystal was relaxed in each method, at 0 K and with no thermal expansion. HSE06's was relaxed in r²SCAN with the hybrid's change in the forces and stress added, as found in a supercell of 72 atoms.", "Its harmonic force constants come from moving each atom by ±0.02 Å, in r²SCAN in a supercell of 256 atoms. HSE06's and PBEsol's are those, plus the method's own difference from r²SCAN in 72 atoms. Each supercell has one k-point, away from Γ, and a cutoff of 420 eV. The dipoles' long-range part has VASP's Born charges in PBEsol, and the electronic permittivity in r²SCAN from our DFT code. It's multiplied by 1.02 in HSE06 and 0.92 in PBEsol, as fitted to their distant force constants.", "Its third- and fourth-order constants were fitted to the forces in small, randomly shaken supercells, in r²SCAN and in PBEsol. HSE06 has no fit of its own. It takes r²SCAN's, with the third order multiplied by 1.03, the ratio of the two methods' cubic forces in one shaken supercell.", "The conductivity is the lattice's alone, with three-phonon, four-phonon and natural isotope scattering, and is a mean over directions unless one is named. Relaxation times were summed over a mesh of 3,703 wavevectors, except in the three lowest branches, which our own script summed over 6,000 distinct ones that crowd towards Γ. There the three- and four-phonon rates are interpolated, with the three-phonon ones near Γ calculated on meshes two and four times as fine. For longer waves than were calculated, both are taken to fall as the square of the frequency. What the full solution of the Boltzmann equation adds to the relaxation times' result was taken from a mesh of 1,125 wavevectors, and the tunnelling between branches was added."], "known_error": "This method missed our pass mark against measurements at 300 K. For 11 impurities that give few free carriers, r²SCAN's added thermal resistivity is typically off by a factor of 1.6, either way, where the mark was 1.5. The worst three are off by 2.5 to 3, and the conductivity itself typically by 22%. Of 21 pairs of their samples that differ clearly, 15 are in the right order. A twelfth impurity gave no result. It's much worse for dopants that give free carriers. For five in Si, 3C-SiC and GaN, the measured added resistivity is typically four times r²SCAN's, and can be far more, probably because the carriers' own scattering is left out. So these values aren't those of a crystal with that many free carriers. The change in the force constants is cut off beyond the nearest atoms, in every method alike. Against r²SCAN's own forces for a frozen sound wave, on ten dopants, that put the bonds' part of the scattering off by about 10% in the middle of the acoustic band, and by a typical factor of 1.5 (2.7 at worst) at the lowest frequencies tested, either way. Against published calculations of 12 defects, r²SCAN's added resistivity is within 40% for nine. For three shallow dopants it's about two to four times smaller than theirs, which we haven't explained."}, "results": {"r²SCAN": {"mean_conductivity_at_300_K_without_free_carriers_W_per_m_K": {"pure": 412, "1e17 per cm³": 404, "1e18 per cm³": 358, "1e19 per cm³": 229, "1e20 per cm³": 83.8, "1e21 per cm³": 22.9}, "defects_per_cm3_that_lower_it_by": {"a tenth": 6.9e+17, "half": 1.4e+19}, "with_1e20_defects_per_cm3": {"fall_at_300_K_percent": 80, "added_thermal_resistivity_at_300_K_m_K_per_kW": 9.5, "conductivity_at_300_K_with_part_of_the_scattering_W_per_m_K": {"the change of mass alone": 124, "the change of the bonds alone": 155}, "other_conductivities_W_per_m_K": {"across c, at 300 K": {"pure": 438, "with_defects": 85.4}, "along c, at 300 K": {"pure": 360, "with_defects": 80.4}, "at 200 K": {"pure": 898, "with_defects": 119}, "at 400 K": {"pure": 260, "with_defects": 69.1}, "at 600 K": {"pure": 150, "with_defects": 53.9}, "with boundaries that limit free paths to 20 nm, at 300 K": {"pure": 32.1, "with_defects": 19.0}, "with boundaries that limit free paths to 100 nm, at 300 K": {"pure": 93.8, "with_defects": 31.7}, "with boundaries that limit free paths to 1000 nm, at 300 K": {"pure": 233, "with_defects": 43.9}}, "below_which_half_of_the_heat_is_carried_by_relaxation_times_at_300_K": {"frequency_THz": {"pure": 5.1}, "free_path_nm": {"pure": 700}}, "mean_scattering_rates_of_phonons_at_300_K_per_ns": {"2 THz": {"by_the_defects": 5.2, "by_their_mass_alone": 4.1, "by_their_bonds_alone": 0.54, "in_the_pure_crystal": 1.9}, "3 THz": {"by_the_defects": 120, "by_their_mass_alone": 49, "by_their_bonds_alone": 3.2, "in_the_pure_crystal": 6.6}, "4 THz": {"by_the_defects": 610, "by_their_mass_alone": 670, "by_their_bonds_alone": 15, "in_the_pure_crystal": 6.6}, "6 THz": {"by_the_defects": 320, "by_their_mass_alone": 150, "by_their_bonds_alone": 300, "in_the_pure_crystal": 22}, "8 THz": {"by_the_defects": 220, "by_their_mass_alone": 64, "by_their_bonds_alone": 200, "in_the_pure_crystal": 30}, "12 THz": {"by_the_defects": 230, "by_their_mass_alone": 80, "by_their_bonds_alone": 230, "in_the_pure_crystal": 100}}}, "lowest_resonance": {"frequency_THz": 3.4}, "the_guest's_neighbours": [{"to": "3 C", "distance_Å": 2.12, "stretching_constant_eV_per_Å2": 11.8}, {"to": "2 Si", "distance_Å": 2.34, "stretching_constant_eV_per_Å2": 18.1}, {"to": "1 Si", "distance_Å": 2.35, "stretching_constant_eV_per_Å2": 17.7}, {"to": "1 Si", "distance_Å": 3.13, "stretching_constant_eV_per_Å2": 0.0}], "C's_neighbours_in_the_pure_crystal": [{"to": "4 Si", "distance_Å": 1.89, "stretching_constant_eV_per_Å2": 10.1}], "principal_stiffnesses_against_moving_that_atom_alone_eV_per_Å2": {"Ta": [26.5, 39.9, 40.2], "C in the pure crystal": [25.3, 25.3, 25.5]}}, "HSE06": {"mean_conductivity_at_300_K_without_free_carriers_W_per_m_K": {"pure": 454, "1e17 per cm³": 444, "1e18 per cm³": 389, "1e19 per cm³": 243, "1e20 per cm³": 87.0, "1e21 per cm³": 23.8}, "defects_per_cm3_that_lower_it_by": {"a tenth": 6.1e+17, "half": 1.2e+19}, "with_1e20_defects_per_cm3": {"fall_at_300_K_percent": 81, "added_thermal_resistivity_at_300_K_m_K_per_kW": 9.3, "conductivity_at_300_K_with_part_of_the_scattering_W_per_m_K": {"the change of mass alone": 129, "the change of the bonds alone": 165}, "other_conductivities_W_per_m_K": {"across c, at 300 K": {"pure": 482, "with_defects": 88.6}, "along c, at 300 K": {"pure": 396, "with_defects": 83.6}, "at 200 K": {"pure": 973, "with_defects": 122}, "at 400 K": {"pure": 287, "with_defects": 72.1}, "at 600 K": {"pure": 165, "with_defects": 56.4}, "with boundaries that limit free paths to 20 nm, at 300 K": {"pure": 33.0, "with_defects": 19.4}, "with boundaries that limit free paths to 100 nm, at 300 K": {"pure": 98.2, "with_defects": 32.4}, "with boundaries that limit free paths to 1000 nm, at 300 K": {"pure": 251, "with_defects": 44.9}}, "below_which_half_of_the_heat_is_carried_by_relaxation_times_at_300_K": {"frequency_THz": {"pure": 5.1}, "free_path_nm": {"pure": 820}}, "mean_scattering_rates_of_phonons_at_300_K_per_ns": {"2 THz": {"by_the_defects": 5.2, "by_their_mass_alone": 4.1, "by_their_bonds_alone": 0.51, "in_the_pure_crystal": 1.8}, "3 THz": {"by_the_defects": 120, "by_their_mass_alone": 49, "in_the_pure_crystal": 6.0}, "4 THz": {"by_the_defects": 580, "by_their_mass_alone": 660, "by_their_bonds_alone": 14, "in_the_pure_crystal": 5.9}, "6 THz": {"by_the_defects": 310, "by_their_mass_alone": 150, "by_their_bonds_alone": 300, "in_the_pure_crystal": 20}, "8 THz": {"by_the_defects": 230, "by_their_mass_alone": 64, "by_their_bonds_alone": 200, "in_the_pure_crystal": 30}, "12 THz": {"by_the_defects": 230, "by_their_mass_alone": 80, "by_their_bonds_alone": 230, "in_the_pure_crystal": 91}}}, "lowest_resonance": {"frequency_THz": 3.4}, "the_guest's_neighbours": [{"to": "1 C", "distance_Å": 2.1, "stretching_constant_eV_per_Å2": 13.5}, {"to": "2 C", "distance_Å": 2.12, "stretching_constant_eV_per_Å2": 12.1}, {"to": "2 Si", "distance_Å": 2.33, "stretching_constant_eV_per_Å2": 19.1}, {"to": "1 Si", "distance_Å": 2.35, "stretching_constant_eV_per_Å2": 18.1}, {"to": "1 Si", "stretching_constant_eV_per_Å2": 0.6}], "C's_neighbours_in_the_pure_crystal": [{"to": "4 Si", "distance_Å": 1.88, "stretching_constant_eV_per_Å2": 10.6}], "principal_stiffnesses_against_moving_that_atom_alone_eV_per_Å2": {"Ta": [27.6, 40.7, 41.2], "C in the pure crystal": [26.1, 26.1, 26.2]}}, "PBEsol": {"mean_conductivity_at_300_K_without_free_carriers_W_per_m_K": {"pure": 415, "1e17 per cm³": 405, "1e18 per cm³": 353, "1e19 per cm³": 220, "1e20 per cm³": 80.4, "1e21 per cm³": 22.2}, "defects_per_cm3_that_lower_it_by": {"a tenth": 5.8e+17, "half": 1.2e+19}, "with_1e20_defects_per_cm3": {"fall_at_300_K_percent": 81, "added_thermal_resistivity_at_300_K_m_K_per_kW": 10, "conductivity_at_300_K_with_part_of_the_scattering_W_per_m_K": {"the change of mass alone": 120, "the change of the bonds alone": 145}, "other_conductivities_W_per_m_K": {"across c, at 300 K": {"pure": 440, "with_defects": 82.0}, "along c, at 300 K": {"pure": 363, "with_defects": 77.4}, "at 200 K": {"pure": 888, "with_defects": 112}, "at 400 K": {"pure": 262, "with_defects": 66.5}, "at 600 K": {"pure": 151, "with_defects": 51.7}, "with boundaries that limit free paths to 20 nm, at 300 K": {"pure": 31.6, "with_defects": 18.6}, "with boundaries that limit free paths to 100 nm, at 300 K": {"pure": 92.0, "with_defects": 30.8}, "with boundaries that limit free paths to 1000 nm, at 300 K": {"pure": 230, "with_defects": 42.4}}, "below_which_half_of_the_heat_is_carried_by_relaxation_times_at_300_K": {"frequency_THz": {"pure": 4.9}, "free_path_nm": {"pure": 850}}, "mean_scattering_rates_of_phonons_at_300_K_per_ns": {"2 THz": {"by_the_defects": 6.6, "by_their_mass_alone": 5.0, "by_their_bonds_alone": 0.67, "in_the_pure_crystal": 2.2}, "3 THz": {"by_the_defects": 240, "by_their_mass_alone": 69, "by_their_bonds_alone": 4.3, "in_the_pure_crystal": 6.0}, "4 THz": {"by_the_defects": 580, "by_their_mass_alone": 760, "by_their_bonds_alone": 22, "in_the_pure_crystal": 5.8}, "6 THz": {"by_the_defects": 290, "by_their_mass_alone": 120, "by_their_bonds_alone": 250, "in_the_pure_crystal": 23}, "8 THz": {"by_the_defects": 210, "by_their_mass_alone": 60, "by_their_bonds_alone": 200, "in_the_pure_crystal": 35}, "12 THz": {"by_the_defects": 240, "by_their_mass_alone": 86, "by_their_bonds_alone": 230, "in_the_pure_crystal": 100}}}, "lowest_resonance": {"frequency_THz": 3.3}, "the_guest's_neighbours": [{"to": "1 C", "distance_Å": 2.1, "stretching_constant_eV_per_Å2": 13.1}, {"to": "2 C", "distance_Å": 2.12, "stretching_constant_eV_per_Å2": 11.7}, {"to": "2 Si", "distance_Å": 2.34, "stretching_constant_eV_per_Å2": 17.5}, {"to": "1 Si", "distance_Å": 2.36, "stretching_constant_eV_per_Å2": 16.8}, {"to": "1 Si", "stretching_constant_eV_per_Å2": 0.4}], "C's_neighbours_in_the_pure_crystal": [{"to": "4 Si", "distance_Å": 1.89, "stretching_constant_eV_per_Å2": 10.2}], "principal_stiffnesses_against_moving_that_atom_alone_eV_per_Å2": {"Ta": [25.5, 38.0, 38.7], "C in the pure crystal": [24.3, 24.3, 24.3]}}}, "structure": {"host": {"cell_in_Å": {"r²SCAN": {"a": 3.076, "c": 10.071}, "HSE06": {"a": 3.069, "c": 10.048}, "PBEsol": {"a": 3.079, "c": 10.08}}, "sites_in_r²SCAN": [["Si", "2a", 0.0, 0.0, 0.0], ["Si", "2b", 0.3333, 0.6667, 0.25], ["C", "2a", 0.0, 0.0, 0.1874], ["C", "2b", 0.3333, 0.6667, 0.4381]], "starting_structure": "a calculated one from the Alexandria database"}, "the_guest's_place_in_r²SCAN_as_fractions_of_the_cell": [0.757, 0.242, 0.141], "nearby_atoms_in_r²SCAN_in_Å_from_the_guest_with_x_along_a_and_y_in_the_plane_of_a_and_b": [["Ta", 0.0, 0.0, 0.0], ["C", -0.42, 0.24, -2.06], ["C", -0.42, 2.03, 0.48], ["C", -1.97, -0.65, 0.47], ["Si", 1.34, 1.36, 1.35], ["Si", -0.51, -1.85, 1.35], ["Si", 1.36, -0.79, -1.75], ["Si", -0.42, 2.13, -1.51], ["Si", -2.05, -0.7, -1.52], ["Si", -2.05, 1.19, 1.19], ["Si", 2.56, -1.47, 1.05]]}, "notes": {"on all the methods": ["These values are for this defect alone, spread at random, with no clusters or precipitates. The higher concentrations may be far more than the crystal can dissolve.", "A charged defect comes with free carriers or with other defects that balance its charge, and their own scattering is left out, as is any heat that carriers conduct. For a shallow dopant, the free carriers can scatter more than the dopant does.", "The charge's pull on the ions is included only within the supercell. In 16 tests in r²SCAN, carrying it on to 11 Å by Coulomb's law typically raised the added resistivity by about 10% (from −4 to +21%), so it's probably a little low here, unless other charges screen that pull. The rates at the lowest frequencies typically rose by half, and at most nearly threefold, while some others fell. In 56 more tests it moved the lowest resonance by over 10% in about a tenth, and at most by a factor of two.", "In r²SCAN the guest has moved 1.4 Å off the site of the C that it replaces, so it isn't a plain substitution, and is more like an interstitial beside a vacancy.", "Spin–orbit coupling is left out.", "In r²SCAN, the added resistivity at 1e20 per cm³ changes by 5.7% without the finest mesh of wavevectors, by relaxation times, and by 1.6% if the second neighbours' own force constants come from the strain alone.", "In the small supercell, one k-point leaves a force of up to 0.25 eV/Å in r²SCAN on the structure that was relaxed with several. So the defect feels its periodic images strongly there, and the other methods' differences from r²SCAN are less sure.", "The pure crystal's own force constants and scattering rates were calculated once beforehand, in 392 core-hours, which the runs below leave out.", "VASP prints its BRMIX warning once in a charged cell's first, rough run, since that starts from neutral atoms' density. That one is harmless."]}, "run_times": ["r²SCAN relaxation in VASP, 2 runs (72 to 256 atoms): 394 to 1,554 s each on 32 vCPUs (AMD EPYC, Intel Xeon).", "r²SCAN relaxation in VASP (72 atoms): 67 s on 16 vCPUs (AMD EPYC).", "r²SCAN force constants in VASP, 2 runs (72 atoms): 535 to 2,302 s each on 16 vCPUs (AMD EPYC, Intel Xeon).", "the change in the force constants, and the supercell's stability, 4 runs: 1 to 2 s each on 4 vCPUs (AMD EPYC, Intel Xeon).", "r²SCAN force constants in VASP, 9 runs (256 atoms): 1,520 to 3,231 s each on 32 vCPUs (AMD EPYC, Intel Xeon).", "the T-matrix, and the Boltzmann equation in phono3py, 3 runs: 295 to 341 s each on 16 vCPUs (AMD EPYC).", "the scattering's phase shifts, for any resonances, 3 runs: 62 to 91 s each on 16 vCPUs (AMD EPYC).", "HSE06 relaxation in VASP (72 atoms): 320 s on 16 vCPUs (AMD EPYC).", "HSE06 force constants in VASP, 2 runs (72 atoms): 1,867 to 2,358 s each on 16 vCPUs (AMD EPYC, Intel Xeon).", "PBEsol relaxation in VASP (72 atoms): 104 s on 16 vCPUs (AMD EPYC).", "PBEsol force constants in VASP (72 atoms): 712 s on 16 vCPUs (Intel Xeon)."]}